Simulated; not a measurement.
{"formula": "TaS2", "space_group": "C2/m", "property": "one free layer's structure and bands, and the energy to peel it off the crystal", "method": {"name": "r²SCAN+rVV10", "program": "dft", "known_error": "In our tests its exfoliation energies lay within the wide scatter of measurements for three crystals and 35% under the one measurement for a fourth, and of gapless layers only graphene has been compared, whose work function it put 0.3 eV too low."}, "notes": ["The layer's values leave out spin–orbit coupling.", "The shortest contact between the crystal's layers is S–S.", "The layer was relaxed with about 14 Å of vacuum between its images, keeping its symmetry, and wasn't tested for distortions or unstable vibrations. Its cell is converged to about 0.3% by its stress, with any steps made between relaxations in fixed cells.", "The space group and the ground state are the bulk crystal's, as are the sizes of the errors in the later notes, though their warnings about the method hold for the layer too."], "structure": {"free_layer": {"layer_group_in_its_standard_setting": "c2/m11", "cell": {"a": 3.366, "b": 8.933, "gamma": 100.86}, "columns": ["element", "x", "y", "height_Å"], "atoms": [["Ta", 0.6587, 0.3174, -0.005], ["Ta", 0.0, 0.0, 0.0], ["Ta", 0.3413, 0.6826, 0.005], ["S", 0.8893, 0.7786, -1.56], ["S", 0.5537, 0.1073, -1.556], ["S", 0.2222, 0.4444, -1.432], ["S", 0.7778, 0.5556, 1.432], ["S", 0.4463, 0.8927, 1.556], ["S", 0.1107, 0.2214, 1.56]], "relaxed_in": "r²SCAN+rVV10"}, "bulk_crystal": {"cell": {"a": 13.206, "b": 3.366, "c": 8.37, "beta": 109.38}, "sites": [["Ta", "2a", 0, 0, 0], ["Ta", "4i", 0.3421, 0, 0.684], ["S", "4i", 0.022, 0, 0.3076], ["S", "4i", 0.3023, 0, 0.3653], ["S", "4i", 0.3583, 0, 0.9789]], "relaxed_in": "r²SCAN+rVV10", "starting_structure": "a calculated one from the Alexandria database"}}, "values": {"exfoliation_energy_meV_per_Å2": 23.8, "exfoliation_energy_meV_per_atom": 78, "layer_band_gap_eV": 0.0, "layer_states_at_fermi_level_per_eV_per_atom": 0.37, "layer_work_function_eV": 5.32, "layer_magnetic_order": "none", "layer_thickness_between_outermost_nuclei_Å": 3.12, "layer_strain_when_freed_percent": 0.0, "layer_spacing_in_the_crystal_Å": 5.94, "shortest_contact_between_layers_Å": 3.44}, "ground_state": {"method": "r²SCAN+rVV10", "program": "dft", "energy_above_hull_meV_per_atom": 20, "magnetic_order": "none"}, "notes_on_the_results": {"notes": ["The remaining notes are on the crystal's structure and ground state.", "The crystal lies 20 meV per atom above another structure of this formula, a measured one (COD 9007815) in space group P6_3/mmc."]}, "run_times": {"this_property": ["r²SCAN+rVV10 single point, 13 runs (9 atoms): from 10 s (119 k-points, cell with vacuum) to 33 s (1,309 k-points) on 16 vCPUs, summing to 4.4 min.", "r²SCAN+rVV10 relaxation in a fixed cell, 3 runs (9 atoms, 119 k-points, cell with vacuum): from 14 s (4 steps) to 18 s (6 steps) on 16 vCPUs, summing to 48 s.", "r²SCAN+rVV10 single point with band energies (9 atoms, 119 k-points, bands at 157 k-points, cell with vacuum): 18 s on 16 vCPUs (Intel Xeon).", "Together these used 89 vCPU-minutes."]}}